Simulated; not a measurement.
{"formula": "KMnBr2F", "space_group": "P4/mmm", "property": "magnetic ordering temperature, exchange couplings and magnons", "method": {"name": "r²SCAN+U+rVV10 (U = 1.7 eV on Mn) fit to collinear orders' energies, with a classical Monte Carlo", "program": "The DFT code and UppASD 6.0.2", "known_error": "On oxides and fluorides with a U it was mostly too low, and came within a quarter of the measured ordering temperature for 7 of 9 in our first test but only 1 of 11 in a second, where it gave 0.1 to 2 times the measured one, and it was far too high for a ferromagnetic iodide."}, "notes": ["The couplings are from the energies of collinear orders, with the relaxed crystal held. 16 runs were made, in cells of up to 20 atoms. The k-meshes have 18 to 54 points.", "The magnons are from linear spin-wave theory without anisotropy.", "The Curie–Weiss temperature is much rougher than an ordering temperature, and can have the wrong sign where couplings compete.", "A coupling's neighbours are the number of such pairs that an atom of its first site has, on average.", "With the same couplings, quantum spins S would have mean-field and Curie–Weiss temperatures (S + 1)/S times as large as these classical ones.", "With a U the couplings and magnons may still be too strong. Classical spins order too low, which can hide that in the temperature.", "The remaining notes are on the crystal's structure and ground state.", "In our tests on five chlorides and bromides, the gap in r²SCAN with a U was up to 1.5 eV too narrow. We have tested no fluoride, whose gap may be several eV too narrow.", "r²SCAN+U+rVV10 can choose the wrong magnetic order, or give one to a crystal that really has none."], "structure": {"cell": {"a": 5.455, "c": 4.046}, "sites": [["K", "1a", 0, 0, 0], ["Mn", "1d", 0.5, 0.5, 0.5], ["Br", "2e", 0, 0.5, 0.5], ["F", "1c", 0.5, 0.5, 0]], "relaxed_in": "r²SCAN+U+rVV10 (U = 1.7 eV on Mn)", "starting_structure": "a calculated one from the Alexandria database"}, "values": {"neel_temperature_K": 89, "mean_field_temperature_K": 133, "curie_weiss_temperature_K": -159, "model_keeps_the_order": true, "magnon_bandwidth_meV": 14, "fastest_magnon_speed_km_per_s": 7.3, "slowest_magnon_speed_km_per_s": 3.5, "mean_spins_with_what_they_induce_μB": {"Mn": 5.0}, "chief_couplings": [{"pair": "Mn–Mn", "distance_Å": 4.05, "neighbours": 2, "spins": "opposed", "J_meV": -3.64}, {"pair": "Mn–Mn", "distance_Å": 5.46, "neighbours": 4, "spins": "opposed", "J_meV": -7.61}, {"pair": "Mn–Mn", "distance_Å": 6.79, "neighbours": 8, "spins": "parallel", "J_meV": -0.26}, {"pair": "Mn–Mn", "distance_Å": 7.71, "neighbours": 4, "spins": "parallel", "J_meV": -0.31}]}, "ground_state": {"method": "r²SCAN+U+rVV10", "program": "dft", "energy_above_hull_meV_per_atom": 27, "magnetic_order": "antiferromagnetic"}, "notes_on_the_results": {"notes": ["They are fitted to E = −Σ J e·e over pairs of unit vectors, so a positive J favours parallel spins. There are 5 couplings, out to 8.1 Å, which take in those of longer bonds. Of the couplings, 1 is too small to tell from none, and taken as none. The fit misses the energies by 0.03 meV per spin, where those energies span 38 meV per spin.", "All of one atom's couplings add up to: Mn +34.4 meV. In such a sum each counts as positive where it favours this order. In the model, parallel spins lie 38 meV per spin above this order, with the structure held.", "In the model this order is stable against every small turn, so no spiral, canting or other order lies lower."]}, "run_times": {"this_property": ["r²SCAN+U+rVV10 single point, 16 runs (spin-polarised): from 9 s (10 atoms, 36 k-points) to 43 s (20 atoms, 24 k-points) on 4 vCPUs (Intel Xeon), summing to 5.5 min.", "UppASD, classical Heisenberg Monte Carlo temperature scan with the model's ground state and spin waves (2 spins and 18 couplings per cell, supercells of some thousands of spins): 15 s on 16 vCPUs (Intel Xeon).", "Together these used 26 vCPU-minutes."]}}